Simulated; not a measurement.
{"formula": "K3La(AsO4)2", "space_group": "P2_1", "property": "band gap", "method": {"name": "HSE06, without phonons or spin–orbit coupling, but for the values that name the coupling", "program": "dft"}, "notes": ["Coordinates of k are in the reciprocal axes of the conventional cell."], "values": {"band_gap_eV": 6.01, "gap_type": "direct", "valence_top_at": "Γ", "conduction_bottom_at": "Γ", "least_direct_gap_eV": 6.01, "band_gap_with_spin_orbit_eV": 6.01}, "structure": {"cell": {"a": 7.618, "b": 5.882, "c": 9.945, "beta": 91.32}, "sites": [["K", "2a", 0.0089, 0, 0.1926], ["K", "2a", 0.1407, 0.5114, 0.4074], ["K", "2a", 0.3058, 0.9882, 0.917], ["La", "2a", 0.4907, 0.4843, 0.7089], ["As", "2a", 0.2559, 0.4874, 0.0842], ["As", "2a", 0.301, 0.0144, 0.574], ["O", "2a", 0.0385, 0.4735, 0.0995], ["O", "2a", 0.2093, 0.9926, 0.4179], ["O", "2a", 0.2218, 0.2439, 0.6559], ["O", "2a", 0.2616, 0.7776, 0.6645], ["O", "2a", 0.318, 0.4833, 0.9217], ["O", "2a", 0.3336, 0.73, 0.1564], ["O", "2a", 0.3505, 0.2624, 0.1647], ["O", "2a", 0.4831, 0.5701, 0.449]], "relaxed_in": "r²SCAN", "starting_structure": "a calculated one from the Materials Project"}, "ground_state": {"method": "r²SCAN", "program": "dft", "energy_above_hull_meV_per_atom": 0, "band_gap_eV": 4.9, "magnetic_order": "none"}, "notes_on_the_results": {"notes": ["The valence bands are as high at the zone-boundary point k = (0.5, 0, 0), to within 0.01 eV.", "Spin–orbit coupling doesn't change the gap in r²SCAN on this structure, and so is taken not to change HSE06's."], "on_the_method": {"known_error": "In our tests on 19 crystals other than halides to which it gave over 6 eV, HSE06 missed the measured gap, mostly an edge of absorption, by 0.65 eV on average, and was usually too narrow."}}, "run_times": {"this_property": ["HSE06 single point with band energies (28 atoms, 18 k-points, bands at 1 k-point): 3.5 min on 16 vCPUs (AMD EPYC).", "r²SCAN+SOC single point with band energies (28 atoms, 24 k-points, with a search for the band edges): 44 min on 16 vCPUs (AMD EPYC).", "Together these used 13 vCPU-hours.", "Of these, the runs added for a study of the band edges with spin–orbit coupling used 12 vCPU-hours."]}}